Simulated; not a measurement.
{"formula": "U2PtC2", "space_group": "I4/mmm", "property": "surface energy and work function", "of": {"face": "(0 0 1)", "terminations": ["Pt, with U at 1.88 Å beneath it as cut", "U, with C at 0.23 Å beneath it as cut"]}, "method": {"name": "r²SCAN on a slab", "program": "dft", "known_error": "In our r²SCAN tests on four faces of Fe and Ni, work functions were 0.25 to 1.0 eV too low, and Fe's mean surface energy matched measurement; other magnets' are untested."}, "notes": ["The slab was started in the crystal's magnetic order, and no other was tried at the face.", "Its f electrons can settle in other orbitals than the crystal's, which isn't checked directly. In our tests that moved a metal's surface energy by about 0.1 J/m², and made an oxide's far too high.", "The surface stress is rough: in our test on one face of a metal, it went from 0.8 to 1.9 N/m with the mesh and the thickness.", "The moments are sizes, for each element's outermost atoms, however deep those lie. Each is within a sphere whose radius is about 0.4 of its atom's shortest bond, so a change in that bond at the face changes the value by that alone.", "The cut breaks 31.7 U–Pt (3.14 Å), 7.9 Pt–C (2.11 Å) and 7.9 U–U (3.76 Å) bonds per nm², for the two new faces together.", "The slab's two sides differ, so its energy and stress are their means, and any pair of numbers is in the order of the terminations.", "The slab is bare and stoichiometric. A learned potential (PET-OMat) chose its cut and starting positions, from which r²SCAN relaxed it, with its middle held. A reconstruction may have been missed, and no other thickness was tried.", "The values leave out spin–orbit coupling.", "The remaining notes are on the crystal's structure and ground state.", "A partly filled 5f shell has several states in r²SCAN, and a calculation can end in one that is up to 0.1 eV per atom above the lowest, with another gap and another ranking of the magnetic orders. In our tests, r²SCAN's volumes for metals with moments on uranium ran from 4% too small to 7% too large. In our tests against measurement, r²SCAN bound uranium's carbides too weakly, by 0.05 to 0.3 eV per atom, and most where they have least carbon.", "DFT can miss strong correlation in the 5f bands of uranium, so the real states at the Fermi level may be quite different.", "r²SCAN can give a metal moments that are too large, or that the real one lacks, and can choose the wrong order."], "caution": "Some of these results are doubtful; see the notes after them.", "values": {"mean_surface_energy_J_per_m2": 2.01, "work_function_eV": [4.48, 2.01], "mean_tensile_surface_stress_averaged_over_directions_N_per_m": 2.9, "outer_atoms_move_out_from_slab_middle_A": [{"Pt": -0.15}, {"U": -0.02}], "moment_within_spheres_of_topmost_atoms_μB": [{"U": 1.46}, {"U": 1.44}], "their_moment_within_spheres_in_the_crystal_μB": [{"U": 1.32}, {"U": 1.32}]}, "structure": {"cell": {"a": 3.55, "c": 12.592}, "sites": [["U", "4e", 0, 0, 0.3508], ["Pt", "2a", 0, 0, 0], ["C", "4e", 0, 0, 0.1674]], "relaxed_in": "r²SCAN", "starting_structure": "a calculated one from the Materials Project", "slab": {"atoms": 10, "thickness_A": 12.6, "surface_cell": {"a": 3.55, "b": 3.55, "gamma": 90.0}}}, "ground_state": {"method": "r²SCAN", "program": "dft", "energy_above_hull_meV_per_atom": 0, "magnetic_order": "ferromagnetic"}, "notes_on_the_results": {"notes": ["Those differ slightly, which adds to the error of any difference between the runs, and can by itself fail a check.", "The final run leaves forces of up to 0.36 eV/Å, so the slab isn't fully relaxed.", "Another cut of this face gives 1.94 J/m².", "The remaining notes are on the crystal's structure and ground state.", "The ground state's moments on uranium are the spins alone, without the orbital moments that spin–orbit coupling brings. The real moments on uranium, and their order, may be quite different, and in many such metals they vanish.", "Spin–orbit coupling takes the ground state's density of states at the Fermi level from 0.63 to 0.87 per eV per atom. So large a change may come from a sharp peak, and is then unreliable."]}, "run_times": {"this_property": ["The learned potential PET-OMat, first guess at the structure, which DFT may not use (5 atoms): 10 s on 4 vCPUs (AMD EPYC).", "The learned potential PET-OMat, screening and relaxations of candidate slabs, 3 runs (at most 96 atoms): from 26 s (1 face) to 2.0 min (13 faces) on 16 vCPUs (AMD EPYC), summing to 3.1 min.", "r²SCAN relaxation in a fixed cell, 3 runs (spin-polarised, cell with vacuum): from 63 s (20 atoms, 66 k-points, 6 steps) to 2.4 min (20 atoms, 66 k-points, 5 steps) on 16 vCPUs (AMD EPYC), summing to 5.2 min.", "r²SCAN single point, 7 runs (spin-polarised): from 23 s (10 atoms, 256 k-points, cell with vacuum) to 3.2 min (20 atoms, 128 k-points, cell with vacuum) on 16 vCPUs (AMD EPYC), summing to 8.7 min.", "r²SCAN single point (5 atoms, 2,432 k-points, spin-polarised): 2.9 min on 4 vCPUs (AMD EPYC).", "r²SCAN relaxation in a fixed cell (10 atoms, 121 k-points, spin-polarised, cell with vacuum, 6 steps): 2.2 min on 16 vCPUs (AMD EPYC).", "Together these used 5.3 vCPU-hours.", "These runs were for 4 cuts of its faces together."]}}